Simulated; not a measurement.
{"formula": "CuMg9O10", "space_group": "C2/m", "property": "lattice thermal conductivity", "of": {"temperature_K": 300}, "method": {"name": "harmonic phonons by finite displacements in r²SCAN", "program": "Our DFT code for the forces and phonopy 4.13 for the interpolation, with our own scripts for the force constants and sums", "known_error": "In our tests of r²SCAN, 11 of 136 crystals with a measured structure had an imaginary mode, and in 7 crystals whose lowest mode was at 20i to 73i cm⁻¹, VASP's lay within 9 cm⁻¹ of it."}, "notes": ["Wavevectors q are in the reciprocal axes of the conventional cell.", "The remaining notes are on the crystal's structure and ground state.", "r²SCAN can choose the wrong magnetic order, or give one to a crystal that really has none."], "caution": "Some of these results are doubtful; see the notes after them.", "structure": {"cell": {"a": 12.827, "b": 2.993, "c": 9.899, "beta": 101.32}, "sites": [["Cu", "2a", 0, 0, 0], ["Mg", "2d", 0, 0.5, 0.5], ["Mg", "4i", 0.1009, 0, 0.3022], ["Mg", "4i", 0.1995, 0, 0.6004], ["Mg", "4i", 0.3023, 0, 0.898], ["Mg", "4i", 0.403, 0, 0.2004], ["O", "4i", 0.0498, 0, 0.6493], ["O", "4i", 0.1468, 0, 0.9523], ["O", "4i", 0.2517, 0, 0.2484], ["O", "4i", 0.3491, 0, 0.5487], ["O", "4i", 0.4468, 0, 0.8408]], "relaxed_in": "r²SCAN", "starting_structure": "a calculated one from the Materials Project"}, "values": {"conductivity_W_per_m_K": null}, "ground_state": {"method": "r²SCAN", "program": "our DFT code", "energy_above_hull_meV_per_atom": 29, "magnetic_order": "antiferromagnetic"}, "notes_on_the_results": {"notes": ["No conductivity was calculated, since the Boltzmann equation needs every phonon to be real.", "There are imaginary modes at 6 of the 14 wavevectors that were calculated. The lowest calculated mode is 172i cm⁻¹ at q = (0, 0, 1/2). It has 80% of its kinetic energy on O and 20% on Mg, and moves the atoms mostly along b. O moves furthest. So the crystal would distort at 0 K, unless zero-point motion prevents it. Heat can make such a structure stable, which harmonic phonons can't show.", "The remaining notes are on the crystal's structure and ground state.", "Without a U, the gap in r²SCAN of a compound with moments on an open d shell can be several times too narrow."]}, "run_times": {"this_property": ["Our DFT code, r²SCAN single point, 241 runs (spin-polarised): from 45 s (40 atoms, 192 k-points) to 6.7 min (80 atoms, 96 k-points) on 16 vCPUs, summing to 14 h.", "Our DFT code, r²SCAN single point, 120 runs (160 atoms, 48 k-points, spin-polarised): 5.8 to 8.8 min each on 32 vCPUs (AMD EPYC), summing to 14 h.", "Our DFT code, PBEsol+U single point, 3 runs (40 atoms, spin-polarised): from 10 s (30 k-points) to 30 s (108 k-points) on 16 vCPUs (AMD EPYC), summing to 53 s.", "Our DFT code, PBEsol+U search for the lowest filling of the orbitals (40 atoms, 10 k-points, spin-polarised, light settings): 99 s on 4 vCPUs (AMD EPYC).", "Our DFT code, PBEsol+U relaxation (40 atoms, 30 k-points, spin-polarised, 5 steps): 20 s on 16 vCPUs (AMD EPYC).", "Our DFT code, PBEsol+U single point with band energies, 2 runs (40 atoms, 108 k-points, spin-polarised): 35 s (bands at 65 k-points) and 56 s (bands at 50 k-points) on 16 vCPUs (AMD EPYC).", "Our DFT code, PBEsol+U DFPT permittivity and Born charges with their ground state (40 atoms, 72 k-points, further k-points of its own for the field's response, spin-polarised): 2.9 min on 16 vCPUs (AMD EPYC).", "phonopy, phonon spectrum and thermal properties from given force constants (20 atoms): 13 s on 4 vCPUs (AMD EPYC).", "phonopy, phonon density of states from given force constants (20 atoms): 6 s on 4 vCPUs (AMD EPYC).", "Together these used 662 vCPU-hours."]}}